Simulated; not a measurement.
{"formula": "Bi7Fe3Ti3O21", "space_group": "Cm", "property": "relaxed structure and formation energy", "method": {"name": "r²SCAN+U (U = 2.5 eV on Fe and 1.4 eV on Ti)", "program": "dft", "known_error": "On oxides and halides with a U in our tests, it missed measured formation enthalpies by 0.03 eV per atom and volumes by 1% on average. Its competing phases and elements may have used any of our builds. Put on one zero, their energies agreed within 0.13 meV per atom in nine of ten, but about one magnetic run in fifty ended in another state."}, "notes": ["A learned potential took the relaxation's first steps, and DFT finished it. No distortion of lower symmetry was looked for, except any that an order of spins or orbitals brings, so the crystal may be unstable against one.", "The values with spin–orbit coupling rest on a further run, with no atom moved and the spins started along c. All the others leave it out. In our tests on four compounds of Pb, formation energies lay 0.12 eV per atom below measured enthalpies on average without the coupling, and 0.03 below with it.", "The hull is built from a list of measured and predicted phases of these elements, in the same method. Most of those were relaxed by a learned potential and then loosely by DFT, which in a few left the potential's cell as it was.", "The energies of the metals with a U, and of O₂, F₂ and Cl₂, each have a shift that is fitted to measured formation enthalpies.", "A label such as Bi1 counts that element's sites, in the structure's order.", "The formation energy is relative to rhombohedral Bi, Fe's fitted energy, Ti's fitted energy and O₂'s fitted energy.", "Its gap is called direct or indirect in the zone of the magnetic cell, which is twice as large as the crystal's primitive cell and folds its bands.", "In our tests on oxides, the gap in r²SCAN with a U missed measured ones by 0.5 eV on average, and was about as often too wide as too narrow.", "With spin–orbit coupling a gap in r²SCAN+U is usually too narrow, so it needn't be nearer the real one than the gap without.", "r²SCAN+U can choose the wrong magnetic order, or give one to a crystal that really has none."], "caution": "Some of these results are doubtful; see the notes after them.", "values": {"formation_energy_eV_per_atom": -1.947, "energy_above_hull_meV_per_atom": 30, "band_gap_eV": 2.39, "gap_is_direct": true, "least_direct_gap_eV": 2.39, "density_g_per_cm3": 7.84, "volume_Å3_per_atom": 13.14, "magnetic_order": "antiferromagnetic", "kind_of_order_is_decided_in_this_method": true, "net_moment_μB_per_formula_unit": 0.0, "formation_energy_with_spin_orbit_eV_per_atom": -1.854, "band_gap_with_spin_orbit_eV": 2.19, "dimensions_of_bonding": 3, "is_polar": true, "nearest_neighbours_Å": {"Ti–O": 1.75, "Fe–O": 1.91, "Bi–O": 2.15}, "neighbours": {"Bi1": "5 O (2 at 2.16, 1 at 2.26 and 2 at 2.62 Å) [2 more O at 3.05 Å]", "Bi2, Bi4 and Bi6": "9 O (3 at 2.15 to 2.26 and 6 at 2.69 to 2.98 Å) [more O from 3.37 Å]", "Bi3": "7 O (3 at 2.17 to 2.27 and 4 at 2.62 to 2.87 Å) [2 more O at 3.04 Å]", "Bi5": "9 O (3 at 2.17 to 2.21 and 6 at 2.85 to 2.98 Å) [distorted BiO₃ trigonal pyramid; 3 more O at 3.53 to 3.57 Å]", "Bi7": "5 O (2 at 2.15, 1 at 2.35 and 2 at 2.53 Å)", "Fe1, Fe2 and Fe3": "6 O at 1.91 to 2.10 Å [FeO₆ octahedron, angles 76 to 102°]", "Ti1 and Ti3": "6 O (3 at 1.75 to 1.91 and 3 at 2.14 to 2.23 Å) [TiO₆ octahedron, uneven bonds, angles 74 to 103°]", "Ti2": "6 O at 1.82 to 2.19 Å [TiO₆ octahedron, uneven bonds, angles 76 to 104°]", "O1 and O7": "1 Ti at 1.75 to 1.79 Å and 1 Bi at 2.26 to 2.35 Å (Ti–O–Bi 121 to 123°)", "O2, O3 and O4": "1 Fe at 1.96 to 2.09 Å, 1 Ti at 1.94 to 2.14 Å and 3 Bi (1 at 2.15 to 2.18 and 2 at 2.87 Å)", "O5, O13 and O14": "2 Fe at 1.92 to 2.10 Å and 3 Bi (1 at 2.17 to 2.23 and 2 at 2.81 to 2.98 Å)", "O6": "1 Fe at 1.96 Å, 3 Bi (1 at 2.15 and 2 at 2.88 Å) and 1 Ti at 2.23 Å", "O8 and O9": "2 Ti (1 at 1.89 to 1.91 and 1 at 2.14 to 2.16 Å) and 2 Bi (1 at 2.23 to 2.26 and 1 at 2.94 to 2.98 Å)", "O10": "4 Bi (2 at 2.15 to 2.16 and 2 at 2.53 to 2.62 Å, the nearest two 120° apart)", "O11": "2 Fe at 1.91 and 2.10 Å and 2 Bi at 2.27 and 2.69 Å", "O12": "2 Ti at 1.82 and 2.19 Å (166° apart) and 2 Bi at 2.62 and 2.72 Å"}, "shortest_distances_of_other_pairs_Å": {"Bi–Fe": 3.02, "Bi–Ti": 3.13, "Bi–Bi": 3.73, "Fe–Ti": 3.95, "Fe–Fe": 3.98, "Ti–Ti": 3.98}, "lowest_mixture_of_other_formulas": [{"formula": "Bi4Ti3O12", "space_group": "Aea2", "share_of_atoms": 0.506, "formation_energy_eV_per_atom": -2.321, "structure_is_from": "the Materials Project"}, {"formula": "Bi12TiO20", "space_group": "I23", "share_of_atoms": 0.273, "formation_energy_eV_per_atom": -1.561, "structure_is_from": "the Materials Project"}, {"formula": "Fe2O3", "space_group": "R-3c", "share_of_atoms": 0.221, "formation_energy_eV_per_atom": -1.703, "structure_is_from": "the Materials Project"}], "energy_above_that_mixture_meV_per_atom": 30}, "structure": {"cell": {"a": 5.707, "b": 5.55, "c": 28.331, "beta": 95.35}, "sites": [["Bi", "2a", 0, 0, 0], ["Bi", "2a", 0.0337, 0, 0.1657], ["Bi", "2a", 0.0862, 0, 0.3052], ["Bi", "2a", 0.1584, 0, 0.4589], ["Bi", "2a", 0.2425, 0, 0.6014], ["Bi", "2a", 0.3242, 0, 0.7426], ["Bi", "2a", 0.4475, 0, 0.9118], ["Fe", "2a", 0.4874, 0, 0.2409], ["Fe", "2a", 0.6211, 0, 0.5219], ["Fe", "2a", 0.7017, 0, 0.6639], ["Ti", "2a", 0.4377, 0, 0.0971], ["Ti", "2a", 0.5617, 0, 0.3809], ["Ti", "2a", 0.7888, 0, 0.8109], ["O", "2a", 0.3747, 0, 0.0341], ["O", "2a", 0.4124, 0, 0.1721], ["O", "2a", 0.4679, 0, 0.3127], ["O", "2a", 0.5329, 0, 0.4486], ["O", "2a", 0.6142, 0, 0.5907], ["O", "2a", 0.694, 0, 0.7328], ["O", "2a", 0.7925, 0, 0.8728], ["O", "4b", -0.0046, 0.2594, 0.7985], ["O", "4b", 0.1498, 0.2407, 0.1078], ["O", "4b", 0.1619, 0.2489, 0.9545], ["O", "4b", 0.1994, 0.2319, 0.2453], ["O", "4b", 0.2586, 0.2414, 0.3798], ["O", "4b", 0.3329, 0.235, 0.5157], ["O", "4b", 0.412, 0.2339, 0.658]], "relaxed_in": "r²SCAN+U (U = 2.5 eV on Fe and 1.4 eV on Ti)", "before_relaxation": {"source": "a calculated one from the Materials Project", "space_group": "Cm", "cell": {"a": 5.812, "b": 5.614, "c": 28.391, "beta": 95.52}, "sites": [["Bi", "2a", 0, 0, 0], ["Bi", "2a", 0.0472, 0, 0.1651], ["Bi", "2a", 0.0969, 0, 0.3063], ["Bi", "2a", 0.168, 0, 0.4611], ["Bi", "2a", 0.2573, 0, 0.6052], ["Bi", "2a", 0.3428, 0, 0.7468], ["Bi", "2a", 0.4526, 0, 0.9122], ["Fe", "2a", 0.497, 0, 0.242], ["Fe", "2a", 0.6288, 0, 0.5246], ["Fe", "2a", 0.7164, 0, 0.6684], ["Ti", "2a", 0.4507, 0, 0.0968], ["Ti", "2a", 0.5728, 0, 0.3831], ["Ti", "2a", 0.8116, 0, 0.8143], ["O", "2a", 0.3799, 0, 0.0342], ["O", "2a", 0.4246, 0, 0.1724], ["O", "2a", 0.4776, 0, 0.3146], ["O", "2a", 0.5413, 0, 0.4514], ["O", "2a", 0.6262, 0, 0.5948], ["O", "2a", 0.7125, 0, 0.7376], ["O", "2a", 0.8024, 0, 0.8762], ["O", "4b", 0.0144, 0.2577, 0.8033], ["O", "4b", 0.1601, 0.2417, 0.1072], ["O", "4b", 0.1693, 0.2493, 0.9553], ["O", "4b", 0.2097, 0.2326, 0.2465], ["O", "4b", 0.265, 0.2423, 0.3824], ["O", "4b", 0.3389, 0.2338, 0.5193], ["O", "4b", 0.4251, 0.2329, 0.6634]]}}, "notes_on_the_results": {"notes": ["Through its 5 to 9 O, each Bi shares faces with 0 to 4 Fe and 0 to 3 Ti, edges with 2 to 6 Bi, 0 to 3 Fe and 0 to 2 Ti, and corners with 2 to 6 Bi and 0 to 1 Ti. Through its 6 O, Fe1 shares faces with 2 Bi, edges with 4 Bi, and corners with 4 Fe (Fe–O–Fe 165°) and 2 Ti. Through their 6 O, Fe2 and Fe3 each share faces with 4 Bi, edges with 3 Bi, and corners with 5 Fe (Fe–O–Fe 165°) and 1 Ti. Through their 6 O, Ti1 and Ti3 each share faces with 3 Bi, an edge with 1 Bi, and corners with 1 Bi, 1 Fe and 4 Ti (Ti–O–Ti 157 to 159°). Through its 6 O, Ti2 shares faces with 2 Bi, edges with 4 Bi, and corners with 2 Fe and 4 Ti (Ti–O–Ti 166°).", "No other structure of this formula was found to lie lower.", "Occupations of the d shells' natural orbitals, out of 1 for each spin, with U = 2.5 eV on Fe and 1.4 eV on Ti: Fe1, majority 1.00 × 3, 0.99 × 2 and minority 0.28, 0.25, 0.12, 0.10, 0.09; Fe2, majority 1.00 × 3, 0.99 × 2 and minority 0.27, 0.25, 0.11, 0.10, 0.09; Fe3, majority 1.00 × 3, 0.99 × 2 and minority 0.27, 0.26, 0.11, 0.10, 0.09; Ti1, 0.30, 0.27, 0.19 × 2, 0.15 in both spins. Other sites are left out.", "Its band edges weren't searched for again with spin–orbit coupling, so its gap with that may be too wide."]}, "run_times": {"relaxation_and_ground_state": ["The learned potential PET-OMat, first guess at the structure, which DFT may not use (34 atoms): 10 s on 4 vCPUs (AMD EPYC).", "r²SCAN+U single point, 33 runs (spin-polarised): from 15 s (34 atoms, 25 k-points, light settings) to 63 s (68 atoms, 40 k-points) on 16 vCPUs (AMD EPYC), summing to 22 min.", "r²SCAN+U single point (34 atoms, 25 k-points, light settings): 39 s on 4 vCPUs (AMD EPYC).", "r²SCAN+U relaxation, 2 runs (spin-polarised): 2.1 min (34 atoms, 48 k-points, 13 steps) and 2.2 min (68 atoms, 18 k-points, 11 steps) on 16 vCPUs (AMD EPYC).", "r²SCAN+U single point with band energies, 4 runs (68 atoms, spin-polarised): from 49 s (12 k-points, bands at 11 k-points) to 3.7 min (40 k-points, bands at 49 k-points) on 16 vCPUs (AMD EPYC), summing to 8.3 min.", "r²SCAN+U+SOC single point with band energies (68 atoms, 12 k-points, bands at 11 k-points): 2.9 min on 16 vCPUs (AMD EPYC).", "Together these used 9.9 vCPU-hours."]}}